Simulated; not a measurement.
{"formula": "CuNi2(PO4)2", "space_group": "P-1", "property": "orbital make-up of the electronic states", "method": {"name": "r²SCAN+U (U = 3 eV on Cu and 2.4 eV on Ni), with Löwdin's projections of the states", "program": "our DFT code", "known_error": "In our tests on eleven compounds of Cr to Ni, VASP's U, which acts on other orbitals than our DFT code's, gave the d states 1 to 9 points more of the valence edge, in one made the lowest empty state another band's, and moved the d states' centre up by up to 0.4 eV and the anion's p down by up to 0.6 in the five where those were compared, while another choice of orbitals often changes a share by 10 to 60% of itself."}, "notes": ["Our DFT code projects the states on free atoms' orbitals, made orthogonal by Löwdin's method, and our own script averages over energy, so counts and shares are approximate.", "A shell's centre is the mean energy of the middle 80% of its filled states, over all its element's atoms, and its marks are the means around their 10% and 90% points. Its count includes its share of the bonds, so a formally empty shell has one too.", "What a shell has below the lowest energy that is counted, as in the 2s bands of N, O and F, is left out, so its count can be short.", "Energies are from the valence-band top, and states are counted down to −12 eV. A shell may have gaps between its marks, so its centre is a mean and needn't be a level. Weight in a distant band can pull a mark far out, and the centre too.", "The U lowers the filled states of the shell that it acts on and raises the empty ones, so these figures depend on its size.", "The shares of the highest filled and the lowest empty state are means over any states that are degenerate with them. Those within 0.3 eV can differ, since a flatter band nearby can outweigh that state.", "The rest of the states lies in shells that aren't named, such as most elements' outer s, or in no orbital, as between the atoms. Most metals' empty p shells aren't projected on, so their neighbours' counts and shares take in part of that weight.", "The remaining notes are on the crystal's structure and ground state.", "In our tests on ten oxides and oxychlorides of divalent Cu, the gap in r²SCAN with a U missed measured ones by 0.4 eV on average, and was from 1.0 too narrow to 0.4 too wide.", "r²SCAN+U can choose the wrong magnetic order, or give one to a crystal that really has none.", "Where Cu is beyond divalent, the gap and the moments can be false: r²SCAN with a U gave both to LaCuO₃, whose films are paramagnetic metals (Wang et al., arXiv:2504.07369, 2025)."], "caution": "The crystal's structure or ground state is in some doubt; see the notes after the results.", "structure": {"cell": {"a": 4.765, "b": 5.3, "c": 6.377, "alpha": 72.29, "beta": 86.82, "gamma": 68.22}, "sites": [["Cu", "1a", 0, 0, 0], ["Ni", "2i", 0.2995, 0.2462, 0.302], ["P", "2i", 0.3585, 0.3583, 0.774], ["O", "2i", 0.1446, 0.6632, 0.6694], ["O", "2i", 0.2415, 0.2216, -0.0043], ["O", "2i", 0.3248, 0.6422, 0.1745], ["O", "2i", 0.3945, 0.1672, 0.6257]], "relaxed_in": "r²SCAN+U (U = 3 eV on Cu and 2.4 eV on Ni)", "starting_structure": "a calculated one from the Open Quantum Materials Database"}, "values": {"filled_shells": {"Cu 3d": {"electrons_per_atom": 9.2, "centre_eV": -3.4, "lower_mark_eV": -5.7, "upper_mark_eV": -1.7}, "Ni 3d": {"electrons_per_atom": 8.2, "centre_eV": -2.48, "lower_mark_eV": -5.1, "upper_mark_eV": -0.7}, "P 3p": {"electrons_per_atom": 1.0, "centre_eV": -5.44, "lower_mark_eV": -6.8, "upper_mark_eV": -2.3}, "O 2p": {"electrons_per_atom": 5.1, "centre_eV": -3.26, "lower_mark_eV": -6.9, "upper_mark_eV": -0.6}}, "shares_within_0.3_eV_of_the_valence_band_top_percent": {"O 2p": 72, "Ni 3d": 23, "Cu 3d": 3, "the rest": 2}, "shares_within_0.3_eV_of_the_conduction_band_bottom_percent": {"Cu 3d": 67, "O 2p": 26, "P 3p": 1, "Ni 3d": 1, "the rest": 6}, "shares_of_the_highest_filled_state_percent": {"O 2p": 72, "Ni 3d": 24, "Cu 3d": 2, "the rest": 2}, "shares_of_the_lowest_empty_state_percent": {"Cu 3d": 69, "O 2p": 23, "P 3p": 1, "the rest": 7}}, "ground_state": {"method": "r²SCAN+U", "program": "our DFT code", "energy_above_hull_meV_per_atom": 14, "magnetic_order": "antiferromagnetic"}, "notes_on_the_results": {"notes": ["The remaining notes are on the crystal's structure and ground state.", "The crystal lies 14 meV per atom above another structure of this formula, one from the Materials Project in space group P2_1/c.", "The electrons with a U may settle in several states, and this is the lowest that a search found in this cell."]}, "run_times": {"this_property": ["Our DFT code, r²SCAN+U single point with density of states (26 atoms, 90 k-points, 780-point k-mesh for the density of states, spin-polarised): 2.0 min on 16 vCPUs (AMD EPYC)."]}}